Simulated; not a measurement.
{"formula": "BaAu2Ge2", "space_group": "I4/mmm", "property": "orbital make-up of the electronic states", "method": {"name": "r²SCAN, with Löwdin's projections of the states", "program": "our DFT code", "known_error": "In our tests on 61 crystals, our DFT code and VASP agreed within 0.05 eV on a centre and 1 point on a share nine times in ten, but another choice of orbitals often changes a share by 10 to 60% of itself, and typically moves a centre by 0.1 eV, or by 0.3 for an early metal's d and 0.7 for a metal's p."}, "notes": ["Our DFT code projects the states on free atoms' orbitals, made orthogonal by Löwdin's method, and our own script averages over energy, so counts and shares are approximate.", "A shell's centre is the mean energy of the middle 80% of its filled states, over all its element's atoms, and its marks are the means around their 10% and 90% points. Its count includes its share of the bonds, so a formally empty shell has one too.", "Energies are from the Fermi level, and states are counted down to −12 eV, or −17 for Ba 5p, Ge 4s and Ge 4p. A shell may have gaps between its marks, so its centre is a mean and needn't be a level. Weight in a distant band can pull a mark far out, and the centre too.", "Densities of states are of both spins, and are converged to about 5%, except beside narrow peaks and in dips. Those at the Fermi level are averaged over about 0.1 eV, so beside a steep edge they take in its tail.", "The rest of the states lies in shells that aren't named, such as most elements' outer s, or in no orbital, as between the atoms. Most metals' empty p shells aren't projected on, so their neighbours' counts and shares take in part of that weight.", "The empty d shell of Ba is projected on for the shares, and not for the counts.", "The d shell of Ba is wide enough to take in part of the neighbours' states, so its weight at the Fermi level can be too high.", "These states are calculated without spin–orbit coupling, which would split Au 5d and Ba 5p."], "caution": "The crystal's structure or ground state is in some doubt; see the notes after the results.", "structure": {"cell": {"a": 4.664, "c": 10.506}, "sites": [["Ba", "2a", 0, 0, 0], ["Au", "4d", 0, 0.5, 0.25], ["Ge", "4e", 0, 0, 0.3746]], "relaxed_in": "r²SCAN", "starting_structure": "a calculated one from the Materials Project"}, "values": {"filled_shells": {"Ba 5p": {"electrons_per_atom": 6.0, "centre_eV": -13.39, "lower_mark_eV": -13.6, "upper_mark_eV": -12.3}, "Au 5d": {"electrons_per_atom": 9.7, "centre_eV": -4.75, "lower_mark_eV": -5.8, "upper_mark_eV": -3.3}, "Ge 4s": {"electrons_per_atom": 1.6, "centre_eV": -8.42, "lower_mark_eV": -10.3, "upper_mark_eV": -2.2}, "Ge 4p": {"electrons_per_atom": 3.2, "centre_eV": -3.06, "lower_mark_eV": -6.8, "upper_mark_eV": -0.5}}, "states_at_the_fermi_level_per_eV_per_atom": 0.35, "mean_states_per_eV_per_atom_in_ranges_from_the_fermi_level": {"−1.5 to 0 eV": 0.48, "−0.3 to 0 eV": 0.37, "0 to 0.3 eV": 0.36, "0 to 1.5 eV": 0.28}, "shares_at_the_fermi_level_percent": {"Ge 4p": 47, "Ba 5d": 23, "Au 5d": 13, "Ge 4s": 5, "the rest": 12}, "states_at_the_fermi_level_per_eV_per_atom_of_its_element": {"Ba 5d": 0.4, "Au 5d": 0.11, "Ge 4s": 0.045, "Ge 4p": 0.42}}, "ground_state": {"method": "r²SCAN", "program": "our DFT code", "energy_above_hull_meV_per_atom": 14, "magnetic_order": "none"}, "notes_on_the_results": {"notes": ["Within 1.5 eV of the Fermi level the density of states, per eV and atom and averaged over about 0.1 eV, is highest (0.63) at −0.85 eV. It stays above half of that from −2.63 to +0.58 eV, which reaches beyond those 1.5 eV. Within 1.5 eV of the Fermi level it is lowest (0.15) at +1.45 eV.", "The remaining notes are on the crystal's structure and ground state.", "Another structure of this formula, one built by analogy with a form of BaAu₂Sn₂, in space group P4/nmm, lies 5 meV per atom below the crystal."]}, "run_times": {"this_property": ["Our DFT code, r²SCAN single point with density of states, 2 runs (5 atoms, 8×8×8 k-mesh, 16×16×16 k-mesh for the density of states): 52 to 55 s each on 4 vCPUs (Intel Xeon).", "Of these, the runs added for the analysis of the shells (methods run: r²SCAN) used 3.5 vCPU-minutes.", "Of these, the runs added for the analysis of the Fermi level (methods run: r²SCAN) used 3.7 vCPU-minutes.", "A calculation may also rest on runs that weren't added for it."]}}